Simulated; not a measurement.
{"formula": "RbLiO", "space_group": "Pnma", "property": "dielectric response", "method": {"name": "r²SCAN perturbation theory, at 0 K", "program": "dft", "known_error": "In our tests against measurements, in r²SCAN, electronic permittivities of main-group and closed-shell compounds were typically 4% too high (65 crystals), and static ones under 20 were 4% off (85, mostly measured at room temperature)."}, "notes": ["The indices and the reflectance, at normal incidence, hold well below the gap and above the vibrations, and the polarisability is by Clausius and Mossotti's relation. A single permittivity is a mean over directions, and the single index and the reflectance follow from the mean electronic permittivity. The principal indices are listed lowest first, and the birefringence is their spread.", "Tensors have x along a and y in the plane of a and b, and a Born tensor is that of the atom at its site's listed position, with a row for each direction of the field.", "The listed frequencies are harmonic, at Γ and transverse, with each degenerate set given once. Stability away from Γ wasn't calculated.", "The remaining notes are on the crystal's structure and ground state.", "The gap in r²SCAN is typically 20 to 30% too narrow, by our tests."], "caution": "Some of these results are doubtful; see the notes after them.", "structure": {"cell": {"a": 6.525, "b": 3.494, "c": 8.88}, "sites": [["Rb", "4c", 0.0027, 0.25, 0.1789], ["Li", "4c", 0.3977, 0.25, 0.0023], ["O", "4c", 0.187, 0.25, 0.5478]], "relaxed_in": "r²SCAN", "starting_structure": "a measured one from the Crystallography Open Database"}, "values": {"static_permittivity": 10.6, "electronic_permittivity": 2.94, "ionic_permittivity": 7.68, "refractive_index": 1.72, "principal_refractive_indices": [1.663, 1.714, 1.769], "birefringence": 0.106, "reflectance_below_the_gap": 0.069, "electronic_polarisability_Å3_per_formula_unit": 4.75, "static_permittivity_tensor": [[8.47, 0, 0], [0, 12.6, 0], [0, 0, 10.8]], "electronic_permittivity_tensor": [[2.94, 0, 0], [0, 2.77, 0], [0, 0, 3.13]], "born_charges_e": [{"site": "Rb", "mean": 1.14, "tensor": [[1.18, 0, -0.06], [0, 1.07, 0], [-0.02, 0, 1.17]]}, {"site": "Li", "mean": 0.83, "tensor": [[0.88, 0, -0.1], [0, 0.95, 0], [-0.11, 0, 0.67]]}, {"site": "O", "mean": -1.98, "tensor": [[-2.06, 0, -0.07], [0, -2.02, 0], [-0.08, 0, -1.85]]}], "infrared_active_frequencies_cm-1": [64, 81, 82, 137, 153, 181, 198, 452, 470, 517, 544, 582], "permittivity_that_each_adds": [0.02, 2.96, 0.0, 2.26, 1.4, 0.06, 0.05, 0.17, 0.23, 0.06, 0.14, 0.32], "other_optical_frequencies_cm-1": [13, 38, 47, 47, 90, 104, 104, 105, 127, 163, 313, 316, 320, 334, 389, 411, 524, 528, 582, 685, 685], "highest_polar_longitudinal_frequency_cm-1": 681}, "ground_state": {"method": "r²SCAN", "program": "dft", "energy_above_hull_meV_per_atom": 0, "magnetic_order": "none"}, "notes_on_the_results": {"notes": ["Of the 7.68 that the ions add to the mean permittivity, 2.96 comes from the vibration at 81 cm⁻¹ (kinetic energy 54% O, 25% Li and 21% Rb), 2.26 from that at 137 cm⁻¹ (70% O and 21% Rb) and 1.40 from that at 153 cm⁻¹ (63% O, 20% Rb and 17% Li). The polar vibrations' mean frequency, weighted by what each adds and taken over inverse squares, is 109 cm⁻¹.", "The lowest optical vibration's kinetic energy is 94% Rb, and the highest one's 90% Li and 10% O.", "The lowest frequency is too near zero to tell whether the crystal would distort, since for such a vibration a real one under 20 cm⁻¹ can't be told from an imaginary one.", "The structure's symmetry forbids piezoelectricity."]}, "run_times": {"this_property": ["r²SCAN DFPT Γ-point phonons, permittivity and Born charges with their ground state (12 atoms, 48 k-points, further k-points of its own for the field's response): 11 s on 16 vCPUs (AMD EPYC)."]}}